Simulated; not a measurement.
{"material": "amorphous SiO₂/largely crystalline HfO₂ with an oxide layer of 75% Al and 25% Ga", "family": "dipole layers between amorphous silica and largely crystalline hafnia", "design": {"dopant": "Ga", "codopant": "Al", "share": 75}, "added_cations_1e14_per_cm2": {"Al": 5.44, "Ga": 1.81}, "method": "Learned potentials made this structure. NEP89 quenched the two films, and PET-MAD relaxed them, and then, with every mass set to 25 u, melted the middle of the stack at 5000 K, held it at 3200 K for 4.5 ps, cooled it to 1400 K in 9 ps and then to 100 K, and relaxed it. r²SCAN at 500 eV (PAW, Γ point, dipole correction) then relaxed it for up to 12 steps, towards 0.12 eV/Å. Atoms tagged 0 stayed where the potentials put them, and those tagged 2 moved as one body. The undoped stacks' and crystalline oxides' values were calculated beforehand in the DFT code, with the same PAW files. A threshold shift is the vacuum step of a blank, which is the same stack with a layer of HfO₂, less this stack's.", "check_against_measurements": "This method missed its check: for six elements, differences between mean shifts were 0.32 V off, where 0.25 was allowed and predicting no change gives 0.44. That supports a large change's direction, and not its size. The other quantities are unchecked. Measured with Al alone, in other stacks: +40 mV for each 10¹⁴/cm² (Suarez-Segovia et al., IEEE Electron Device Letters), and +0.12 V for 0.56 nm of its oxide (Zheng et al., IEEE Transactions on Electron Devices, 2022). No measured shift was compared for Ga.", "limits": "There is no silicon channel, gate metal or fixed charge, and the layer was put at the interface by hand. The potentials have no explicit long-range electrostatics. PET-MAD's energies favour large dipoles more than r²SCAN's do, so it probably exaggerates differences between layers. The slab's free faces can set its gap. The melt's height is fixed by an assumed volume for each oxide, which the added thickness mostly repeats.", "note": "This is one small glass. Its step scatters from glass to glass by 0.6 to 1.2 V, depending on the layer, so only the mean of many is a prediction. A state's shares are as the DFT code divides it among the atoms, and another division would give other shares.", "zero_of_the_shifts": "The blank only adds HfO₂ to HfO₂, which should shift nothing, yet its vacuum step lies 0.26 ± 0.05 V from that of the stack with no layer, for an unknown cause. So the zero of these shifts is unsure by about that much, and those from the blank were mostly more negative than the measured ones.", "threshold_shift_of_all_cells_V": {"mean": 0.193, "standard_error": 0.076, "cells": 128, "mean_from_the_stack_with_no_layer": 0.458}, "r2SCAN": {"vacuum_step_hafnia_less_silica_eV": -0.544, "slab_gap_eV": 2.501, "highest_filled_state_shares": {"O": 0.94, "Si": 0.0, "Hf": 0.05, "Al": 0.0, "Ga": 0.0}, "lowest_empty_state_shares": {"O": 0.43, "Si": 0.57, "Hf": 0.0, "Al": 0.0, "Ga": 0.0}, "threshold_shift_V": -0.949, "largest_force_left_eV_per_angstrom": 0.071, "dopants": {"Al": {"effective_coordination_number": 3.91, "oxygen_bond_angstrom": 1.771, "share_of_its_oxygens_on_Si": 0.22, "share_of_its_oxygens_on_Hf": 0.67}, "Ga": {"effective_coordination_number": 4.42, "oxygen_bond_angstrom": 1.877, "share_of_its_oxygens_on_Si": 0.33, "share_of_its_oxygens_on_Hf": 0.56}}, "Si_O_Si_bridges": 43, "oxygens_on_one_Si": 9, "O_O_bonds": 0}, "HSE06_on_that_structure": {"vacuum_step_hafnia_less_silica_eV": -0.652, "slab_gap_eV": 3.585}, "structure_from_the_learned_potentials": {"cell_angstrom": [10.5, 10.5, 29.0], "elements": "O Si Si O O Si Si O O Si O O Si O O O O O Si O O O O O O O O O Si O O Si O O O Si Si O O O Si O O O Si O O Si O O Si Si Si O Si O O O O Si O O Si Si Si O Si Si O O O O Hf Hf O Hf Hf O O O Hf Hf O O O O O O O O O O Hf O O O Hf Hf Hf O O O O O O Hf O Hf O O O O O O O O O Hf Hf Hf O O O Hf O O O Hf O O Hf Hf Hf O O Hf O O Hf O O Hf O Hf Al O Ga O Al O O O O O Al Ga O Al Al Al O O O O", "tags": "10001011111010010011000010101010111011110000100001011100011010100010011012111211221212221212222112122111222112121122222121111112121121222211112211111111111111111111", "positions_angstrom": [[0.232, 10.096, 10.505], [2.773, 7.508, 6.367], [5.548, 6.995, 7.171], [3.584, 1.217, 8.112], [2.4, 1.453, 10.347], [3.217, 6.475, 8.878], [0.052, 4.841, 10.869], [2.931, 2.138, 12.755], [4.585, 10.33, 10.076], [6.039, 9.99, 10.733], [8.341, 2.398, 9.635], [2.497, 7.604, 7.967], [1.757, 2.174, 11.66], [8.548, 8.969, 6.209], [0.393, 4.509, 6.946], [8.618, 7.202, 12.093], [6.854, 7.806, 7.683], [10.115, 5.268, 9.309], [3.869, 1.228, 9.696], [6.246, 8.446, 10.875], [9.142, 8.653, 8.78], [6.147, 5.694, 6.41], [2.276, 0.732, 5.98], [8.913, 0.657, 7.746], [1.156, 3.63, 11.144], [10.33, 0.14, 5.602], [0.606, 1.181, 12.326], [8.212, 4.478, 7.653], [10.318, 10.291, 12.118], [4.796, 1.503, 5.83], [9.196, 4.215, 11.453], [2.027, 4.667, 6.9], [3.132, 6.875, 10.461], [8.758, 0.046, 12.331], [4.923, 2.364, 10.137], [0.05, 9.358, 9.2], [5.322, 3.913, 9.906], [1.98, 8.233, 15.48], [6.148, 0.273, 12.159], [9.464, 3.604, 15.459], [6.69, 4.342, 7.11], [7.545, 0.778, 5.486], [4.416, 7.71, 6.215], [2.776, 3.269, 6.49], [7.461, 0.976, 12.786], [5.593, 3.934, 8.252], [2.401, 5.958, 5.932], [9.656, 5.201, 7.761], [9.346, 6.672, 7.15], [7.571, 2.456, 12.214], [8.824, 0.057, 6.214], [3.059, 1.84, 14.368], [10.106, 7.242, 12.661], [0.228, 8.822, 12.626], [1.202, 10.078, 6.307], [2.55, 5.073, 8.388], [4.798, 6.534, 8.532], [0.43, 6.216, 11.646], [4.226, 4.734, 10.766], [6.364, 1.635, 6.243], [6.764, 4.292, 10.523], [6.475, 1.238, 7.825], [7.975, 3.335, 10.946], [3.366, 1.736, 6.597], [7.773, 1.135, 8.808], [0.888, 9.844, 7.898], [3.977, 6.104, 11.731], [8.456, 7.984, 7.475], [6.737, 3.186, 5.998], [3.017, 6.172, 13.056], [7.319, 0.027, 9.852], [1.851, 8.677, 5.714], [4.51, 2.844, 19.377], [4.5, 2.064, 23.088], [7.468, 0.949, 14.378], [7.929, 2.95, 19.456], [0.958, 8.617, 19.374], [2.749, 0.915, 23.512], [2.694, 9.622, 19.914], [8.093, 9.812, 18.046], [2.746, 9.981, 21.985], [6.252, 9.98, 21.983], [0.479, 2.141, 17.419], [4.499, 3.317, 21.506], [6.458, 6.587, 16.215], [6.252, 8.607, 23.453], [9.75, 8.606, 23.464], [8.01, 8.569, 21.502], [4.29, 7.949, 15.054], [2.747, 6.168, 23.514], [6.084, 9.342, 19.56], [4.5, 0.592, 21.698], [9.747, 4.726, 21.989], [7.999, 5.844, 21.694], [6.25, 0.915, 23.511], [2.724, 2.0, 19.407], [8.167, 8.429, 19.457], [4.499, 7.314, 23.085], [2.921, 5.563, 18.013], [0.991, 8.568, 21.502], [8.002, 3.319, 21.505], [9.797, 9.853, 19.871], [4.749, 6.606, 18.509], [8.011, 1.734, 17.422], [0.998, 0.595, 21.696], [2.746, 4.728, 21.992], [4.498, 5.842, 21.699], [1.022, 3.033, 19.362], [6.246, 4.292, 19.745], [6.251, 3.356, 23.46], [6.398, 9.588, 16.127], [8.001, 0.595, 21.693], [9.312, 9.541, 15.531], [7.615, 6.678, 18.755], [0.998, 3.317, 21.509], [2.745, 8.607, 23.453], [6.249, 6.166, 23.512], [8.001, 2.062, 23.087], [6.249, 4.728, 21.988], [6.32, 5.447, 17.736], [4.5, 8.567, 21.502], [0.526, 9.476, 17.605], [2.367, 7.354, 18.713], [6.18, 0.161, 17.87], [3.193, 0.309, 14.894], [9.714, 1.887, 19.575], [9.752, 4.474, 19.889], [8.001, 7.314, 23.084], [1.159, 4.5, 17.965], [9.745, 3.354, 23.463], [9.747, 0.561, 17.996], [0.768, 3.737, 16.087], [0.996, 7.315, 23.086], [2.872, 4.529, 19.834], [9.746, 6.163, 23.514], [9.749, 9.976, 21.987], [9.749, 0.911, 23.514], [0.997, 5.843, 21.698], [4.196, 8.436, 19.219], [6.318, 1.662, 19.569], [4.217, 9.47, 17.493], [0.017, 8.012, 15.864], [2.749, 3.357, 23.464], [0.998, 2.061, 23.091], [7.721, 9.825, 14.946], [4.423, 4.147, 17.651], [6.86, 7.556, 12.324], [10.081, 6.533, 17.046], [4.99, 3.01, 16.325], [4.948, 1.701, 17.488], [4.313, 2.716, 14.826], [1.719, 2.539, 14.959], [5.431, 6.439, 12.336], [8.23, 4.313, 17.891], [2.918, 6.777, 14.712], [9.408, 5.787, 18.575], [7.009, 8.449, 13.991], [8.1, 3.231, 16.411], [5.99, 7.976, 15.364], [3.385, 9.347, 15.809], [2.477, 5.538, 15.959], [9.912, 7.316, 19.611], [6.495, 3.833, 16.2], [10.353, 6.878, 14.21]]}, "structure_after_r2SCAN": {"cell_angstrom": [10.5, 10.5, 29.0], "elements": "O Si Si O O Si Si O O Si O O Si O O O O O Si O O O O O O O O O Si O O Si O O O Si Si O O O Si O O O Si O O Si O O Si Si Si O Si O O O O Si O O Si Si Si O Si Si O O O O Hf Hf O Hf Hf O O O Hf Hf O O O O O O O O O O Hf O O O Hf Hf Hf O O O O O O Hf O Hf O O O O O O O O O Hf Hf Hf O O O Hf O O O Hf O O Hf Hf Hf O O Hf O O Hf O O Hf O Hf Al O Ga O Al O O O O O Al Ga O Al Al Al O O O O", "tags": "10001011111010010011000010101010111011110000100001011100011010100010011012111211221212221212222112122111222112121122222121111112121121222211112211111111111111111111", "positions_angstrom": [[0.267, 9.95, 10.565], [2.773, 7.508, 6.367], [5.548, 6.995, 7.171], [3.584, 1.217, 8.112], [2.281, 1.401, 10.234], [3.217, 6.475, 8.878], [0.024, 4.794, 10.858], [2.862, 1.828, 12.616], [4.511, 10.289, 10.068], [5.982, 9.942, 10.68], [8.358, 2.375, 9.651], [2.497, 7.604, 7.967], [1.656, 2.064, 11.586], [8.548, 8.969, 6.209], [0.393, 4.509, 6.946], [8.581, 7.221, 11.786], [6.854, 7.806, 7.683], [10.115, 5.268, 9.309], [3.801, 1.187, 9.694], [6.182, 8.389, 10.736], [9.142, 8.653, 8.78], [6.147, 5.694, 6.41], [2.276, 0.732, 5.98], [8.913, 0.657, 7.746], [1.109, 3.562, 11.133], [10.33, 0.14, 5.602], [0.454, 1.145, 12.267], [8.212, 4.478, 7.653], [10.248, 10.197, 12.134], [4.796, 1.503, 5.83], [9.164, 4.182, 11.455], [2.027, 4.667, 6.9], [3.105, 6.842, 10.458], [8.68, -0.084, 12.306], [4.875, 2.306, 10.135], [0.05, 9.358, 9.2], [5.302, 3.841, 9.89], [1.833, 7.805, 15.356], [6.09, 0.17, 12.136], [9.291, 3.043, 15.207], [6.69, 4.342, 7.11], [7.545, 0.778, 5.486], [4.416, 7.71, 6.215], [2.776, 3.269, 6.49], [7.402, 0.855, 12.781], [5.593, 3.934, 8.252], [2.401, 5.958, 5.932], [9.656, 5.201, 7.761], [9.346, 6.672, 7.15], [7.57, 2.342, 12.23], [8.824, 0.057, 6.214], [3.021, 1.376, 14.19], [9.98, 7.176, 12.554], [0.144, 8.74, 12.701], [1.202, 10.078, 6.307], [2.55, 5.073, 8.388], [4.798, 6.534, 8.532], [0.407, 6.168, 11.623], [4.179, 4.673, 10.678], [6.364, 1.635, 6.243], [6.722, 4.194, 10.565], [6.475, 1.238, 7.825], [7.955, 3.264, 10.985], [3.366, 1.736, 6.597], [7.773, 1.135, 8.808], [0.888, 9.844, 7.898], [3.925, 5.994, 11.676], [8.456, 7.984, 7.475], [6.737, 3.186, 5.998], [2.944, 5.872, 12.959], [7.27, 0.031, 9.838], [1.851, 8.677, 5.714], [4.28, 2.328, 19.159], [4.264, 1.464, 22.879], [7.385, 0.756, 14.376], [7.732, 2.43, 19.212], [0.733, 8.039, 19.196], [2.513, 0.316, 23.303], [2.462, 9.055, 19.719], [7.82, 9.293, 17.91], [2.511, 9.382, 21.776], [6.016, 9.38, 21.774], [0.262, 1.592, 17.204], [4.264, 2.717, 21.298], [6.337, 6.2, 16.015], [6.016, 8.007, 23.244], [9.514, 8.006, 23.256], [7.775, 7.969, 21.293], [4.176, 7.557, 14.919], [2.511, 5.568, 23.305], [5.854, 8.785, 19.432], [4.264, -0.008, 21.488], [9.511, 4.126, 21.78], [7.763, 5.245, 21.485], [6.015, 0.315, 23.302], [2.491, 1.473, 19.171], [7.946, 7.864, 19.27], [4.263, 6.715, 22.876], [2.716, 5.034, 17.814], [0.755, 7.969, 21.293], [7.766, 2.719, 21.296], [9.569, 9.271, 19.655], [4.54, 6.086, 18.259], [7.781, 1.242, 17.235], [0.763, -0.004, 21.487], [2.51, 4.128, 21.783], [4.262, 5.242, 21.49], [0.784, 2.485, 19.151], [6.033, 3.748, 19.492], [6.015, 2.757, 23.25], [6.187, 9.239, 15.947], [7.766, -0.004, 21.484], [9.148, 9.358, 15.596], [7.417, 6.121, 18.558], [0.762, 2.717, 21.3], [2.509, 8.008, 23.244], [6.013, 5.567, 23.303], [7.766, 1.462, 22.878], [6.013, 4.129, 21.78], [6.14, 4.974, 17.48], [4.264, 7.967, 21.293], [0.402, 9.0, 17.449], [2.162, 6.796, 18.557], [5.922, -0.345, 17.778], [3.051, -0.178, 14.65], [9.49, 1.332, 19.341], [9.509, 3.909, 19.68], [7.765, 6.715, 22.876], [0.889, 4.009, 17.754], [9.509, 2.754, 23.254], [9.502, -0.018, 17.751], [0.555, 3.136, 15.927], [0.76, 6.716, 22.877], [2.645, 3.97, 19.618], [9.51, 5.563, 23.305], [9.514, 9.377, 21.778], [9.513, 0.312, 23.305], [0.761, 5.243, 21.489], [3.973, 7.879, 19.051], [6.096, 1.123, 19.383], [4.031, 8.987, 17.357], [-0.151, 7.71, 15.767], [2.513, 2.757, 23.255], [0.762, 1.462, 22.882], [7.571, 9.589, 14.897], [4.21, 3.635, 17.424], [6.819, 7.46, 12.147], [9.874, 6.228, 16.897], [4.836, 2.51, 16.15], [4.721, 1.207, 17.302], [4.362, 2.123, 14.595], [1.742, 2.102, 14.865], [5.367, 6.379, 12.272], [8.093, 3.808, 17.628], [2.809, 6.391, 14.625], [9.236, 5.259, 18.356], [6.977, 8.204, 13.874], [7.906, 2.691, 16.157], [5.89, 7.608, 15.169], [3.249, 8.919, 15.66], [2.359, 5.116, 15.792], [9.692, 6.737, 19.467], [6.318, 3.374, 16.01], [9.996, 6.697, 14.078]]}, "run_times": ["melt and quench of 2 cells with the learned potential PET-MAD, 64 runs (164 atoms): 2,020 to 6,448 s each on 4 vCPUs (AMD EPYC, Intel Xeon).", "r²SCAN relaxation, 128 runs (164 atoms): 102 to 666 s each on 16 vCPUs (AMD EPYC, Intel Xeon).", "HSE06 single point, 4 runs (164 atoms): 408 to 1,128 s each on 16 vCPUs (AMD EPYC, Intel Xeon)."]}